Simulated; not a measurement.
{"formula": "K2SnBr6", "space_group": "P2_1/c", "property": "orbital make-up of the electronic states", "method": {"name": "r²SCAN+rVV10, with Löwdin's projections of the states", "program": "our DFT code", "known_error": "In our tests on 61 crystals, our DFT code and VASP agreed within 0.05 eV on a centre and 1 point on a share nine times in ten, but another choice of orbitals often changes a share by 10 to 60% of itself, and typically moves a centre by 0.1 eV, or by 0.3 for an early metal's d and 0.7 for a metal's p."}, "notes": ["Our DFT code projects the states on free atoms' orbitals, made orthogonal by Löwdin's method, and our own script averages over energy, so counts and shares are approximate.", "A shell's centre is the mean energy of the middle 80% of its filled states, over all its element's atoms, and its marks are the means around their 10% and 90% points. Its count includes its share of the bonds, so a formally empty shell has one too.", "Energies are from the valence-band top, and states are counted down to −17 eV. A shell may have gaps between its marks, so its centre is a mean and needn't be a level. Weight in a distant band can pull a mark far out, and the centre too.", "The shares of the highest filled and the lowest empty state are means over any states that are degenerate with them. Those within 0.3 eV can differ, since a flatter band nearby can outweigh that state.", "The rest of the states lies in shells that aren't named, such as most elements' outer s, or in no orbital, as between the atoms. Most metals' empty p shells aren't projected on, so their neighbours' counts and shares take in part of that weight.", "These states are calculated without spin–orbit coupling, which would split Br 4p and Sn 5p.", "The remaining notes are on the crystal's structure and ground state.", "The gap of a halide in r²SCAN+rVV10 is typically 25 to 35% too narrow, by our tests."], "values": {"filled_shells": {"K 3p": {"electrons_per_atom": 6.0, "centre_eV": -11.82, "lower_mark_eV": -11.9, "upper_mark_eV": -11.8}, "Sn 5s": {"electrons_per_atom": 1.2, "centre_eV": -7.14, "lower_mark_eV": -14.2, "upper_mark_eV": -6.2}, "Sn 5p": {"electrons_per_atom": 1.9, "centre_eV": null, "lower_mark_eV": null, "upper_mark_eV": -2.7}, "Br 4p": {"electrons_per_atom": 5.4, "centre_eV": -1.15, "lower_mark_eV": -3.0, "upper_mark_eV": -0.2}}, "shares_within_0.3_eV_of_the_valence_band_top_percent": {"Br 4p": 99, "the rest": 1}, "shares_within_0.3_eV_of_the_conduction_band_bottom_percent": {"Br 4p": 55, "Sn 5s": 37, "the rest": 8}, "shares_of_the_highest_filled_state_percent": {"Br 4p": 99, "the rest": 1}, "shares_of_the_lowest_empty_state_percent": {"Br 4p": 53, "Sn 5s": 36, "the rest": 11}}, "structure": {"cell": {"a": 7.323, "b": 7.514, "c": 12.715, "beta": 124.64}, "sites": [["K", "4e", 0.2707, 0.0627, 0.7513], ["Sn", "2a", 0, 0, 0], ["Br", "4e", 0.1777, 0.0023, 0.2458], ["Br", "4e", 0.2286, 0.7123, 0.0296], ["Br", "4e", 0.3253, 0.2001, 0.0362]], "relaxed_in": "r²SCAN+rVV10", "starting_structure": "a calculated one from the Materials Project"}, "ground_state": {"method": "r²SCAN+rVV10", "program": "our DFT code", "energy_above_hull_meV_per_atom": 0, "magnetic_order": "none"}, "notes_on_the_results": {"notes": ["Part of Sn 5p lies far down, among the s bands, which pull its lower mark down to −13.7 eV, and can pull its centre too, which comes out at −5.62 eV, so neither is given as a value.", "The highest energy at which K 3p holds most of the states is −11.76 eV, and the next band begins 5.20 eV above that."]}, "run_times": {"this_property": ["Our DFT code, r²SCAN+rVV10 single point with density of states (18 atoms, 48 k-points, 384-point k-mesh for the density of states): 60 s on 16 vCPUs (AMD EPYC)."]}}